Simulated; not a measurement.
{"formula": "Y2Cu3Ga5", "space_group": "P-4m2", "property": "plasma frequency and Fermi velocity", "method": {"name": "r²SCAN", "program": "The DFT code and BoltzTraP2 26.3.1", "known_error": "In our tests on 28 metals, its plasma frequencies missed the measured ones by 13% in the median and were mostly too high, most of all in the magnets Fe and FeSn, at 1.7 and 2.6 times the measured."}, "notes": ["BoltzTraP2 interpolated the bands from 765 irreducible k-points. The sums over the Fermi surface are at 300 K, without spin–orbit coupling. The plasma frequency is Drude's, unscreened. All electrons are taken to have one mean free path λ, which isn't calculated. Correlations that make electrons heavier are left out."], "structure": {"cell": {"a": 4.099, "c": 10.255}, "sites": [["Y", "2g", 0, 0.5, 0.2414], ["Cu", "1a", 0, 0, 0], ["Cu", "1b", 0.5, 0.5, 0], ["Cu", "1c", 0.5, 0.5, 0.5], ["Ga", "1d", 0, 0, 0.5], ["Ga", "2g", 0, 0.5, 0.6392], ["Ga", "2g", 0, 0.5, 0.8775]], "relaxed_in": "r²SCAN", "starting_structure": "a guess, made by putting other elements into another crystal's structure, and relaxing or resizing it with learned potentials"}, "values": {"plasma_frequency_eV": 5.27, "rms_fermi_velocity_1e5_m_per_s": 7.7, "resistivity_times_mean_free_path_1e-16_ohm_m2": 14.4, "lowest_plasma_frequency_eV": 5.13, "highest_plasma_frequency_eV": 5.54, "resistivity_times_mean_free_path_along_best_axis_1e-16_ohm_m2": 14.1, "resistivity_times_mean_free_path_along_worst_axis_1e-16_ohm_m2": 14.6}, "ground_state": {"method": "r²SCAN", "program": "dft", "energy_above_hull_meV_per_atom": 27, "magnetic_order": "none"}, "notes_on_the_results": {"notes": ["The plasma frequency is 5.13 eV in the ab plane and 5.54 along c, with a root mean square of 5.27. On their own k-mesh, these sums have 0.31 states per eV and atom at the Fermi level.", "The resistivity times λ is 14.6 × 10⁻¹⁶ Ω m² in the ab plane and 14.1 along c, with a harmonic mean of 14.4.", "The remaining notes are on the crystal's structure and ground state.", "The crystal lies 27 meV per atom above another structure of this formula, one from Alexandria in space group Ibam."]}, "run_times": {"this_property": ["r²SCAN single point with band energies (10 atoms, 256 k-points, bands at 56 k-points): 26 s on 4 vCPUs (Intel Xeon).", "r²SCAN single point with band energies, 6 runs (10 atoms, 256 k-points): from 16 s (bands at 312 k-points) to 34 s (bands at 320 k-points) on 16 vCPUs, summing to 2.2 min.", "BoltzTraP2, band interpolation and Boltzmann transport, 4 runs (10 atoms, 5 bands): from 6 s (56 irreducible k-points) to 11 s (765 irreducible k-points) on 4 vCPUs (AMD EPYC), summing to 34 s.", "Together these used 39 vCPU-minutes."]}}